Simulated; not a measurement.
{"molecule": "SnEt2", "what": "The cross section and rate for the ionisation of diethyltin by electrons, with its polarisability, in the gas", "formula": "C4H10Sn", "ligands": {"Et": "ethyl"}, "about": "Each species is calculated as one molecule in vacuum, in its lowest form found. Molecules are chosen to fill series, and some have never been made.", "series": ["The ions of MEt2, in the gas", "The ions of SnEtX, in the gas", "The ions of SnX2, in the gas", "The ions of SnHₙEt2, in the gas", "The ions of SnH₂₋ₙEtₙ, in the gas", "The ions of SnMe₂₋ₙEtₙ, in the gas", "The ions of SnEtₙ, in the gas", "The ions of SnEt2Clₙ, in the gas", "The ions of SnEt₂₋ₙClₙ, in the gas"], "method": {"structure": "The lowest form found of the neutral, a singlet, from starts that the learned potential OrbMol-v2 proposed. It was relaxed in ωB97X-D3(BJ), in PySCF.", "cross_section": "The binary-encounter-Bethe (BEB) model of Kim and Rudd (Phys. Rev. A 50, 3954), a formula with no fitted constant, on the binding and kinetic energies of Hartree–Fock orbitals from PySCF 2.15.1. Those are in def2-TZVP. The level with the largest share (95%) of the orbital that ωB97X-D3(BJ)'s ion lacks is moved to ωB97M-V's vertical ionisation energy, as is any that lies above that, and the others keep Hartree–Fock's energies, which are often too deep. The rates depend strongly on those levels, so they're rougher than the peak. It's the total over all the ions that a collision gives, but leaves out excitation followed by autoionisation. Orbitals of like energies are listed together. Atoms beyond Ne have that basis uncontracted, and SBKJC core potentials, after Huo and Kim (Chem. Phys. Lett. 319, 576). Ionisation from those cores is left out.", "on_G₀W₀'s_levels": "The same sum, on ωB97X-D3(BJ)'s orbitals in that basis, with their binding energies from PySCF's G₀W₀ (density-fitted, by analytic continuation), and with no level moved. Each estimates a band of the photoelectron spectrum, without spin–orbit coupling, though beyond about 20 eV a real band often breaks up into satellites. Levels that DFT puts deeper than 40 eV only keep DFT's energies, and are marked so. A level's make-up is Löwdin's, in the free atoms' orbitals.", "dipole_and_polarisability": "ωB97M-V without its VV10 term, in PySCF, with all electrons in x2c-TZVPPall and diffuse functions. The polarisability is the electronic part alone, from the dipole in small static fields."}, "checks_against_measurements": ["On 13 measured peak cross sections of main-group molecules (etchants, CO2 and halides of Si, Ga, Ge and Sn), BEB on Hartree–Fock's levels is off by a mean of 1.54 Å² (20.6%), and it misses the limits that were set beforehand (20% in values, 50% in their differences, and 85% of those with the right sign). Its mean signed error is -9.8%, and its largest is 3.71 Å². Its differences between related molecules are 38% off, and 10 of the 11 that are clearly not zero have the right sign. On those 13, BEB on G₀W₀'s levels is off by 22.7%, and misses the limits too. On 7 more (alcohols, oxides of nitrogen and C2H2), which are too few to judge, the two are off by 12.5% and 20.6%, or 16.1% and 19.5% with a rough value for SiMe4.", "The rates, and the cross sections away from the peak, aren't checked.", "On 240 measured photoelectron bands up to 20 eV, of 50 small closed-shell molecules with no metal (matched in order), G₀W₀ is off by a mean of 0.24 eV (1.6%) and at most 1.0 eV, which passes the limit of 3% that was set beforehand. On 58 measured first bands of closed shells, many with heavy atoms, G₀W₀ is off by a mean of 0.15 eV (1.3%) and at most 0.5 eV, which passes the limit of 3% that was set beforehand. Radicals' aren't checked.", "On 16 measured polarisabilities (of hydrides, halides, three metallocenes and OsO4), ωB97M-V is off by a mean of 0.31 Å³ (3.6%), which passes the limit of 6% that was set beforehand, as do its trends. It had no case like this one, so this counts as unchecked."], "vertical_ionisation_energy_eV": {"ωB97M-V": 7.71, "PBE0-D3(BJ)": 7.59, "r²SCAN-D4": 7.55, "B2GP-PLYP-D3(BJ)": 7.71, "CCSD(T)": 7.82}, "Hartree–Fock_orbitals_[binding_eV,kinetic_eV,electrons]": [[7.8, 16.1, 2, "moved to the ionisation energy"], [9.6, 27.5, 2], [12.9, 27.9, 2], [13.3, 25.4, 4], [13.5, 32.3, 2], [14.3, 29.1, 2], [15.4, 24.5, 2], [16.0, 23.6, 4], [16.2, 18.7, 2], [22.0, 33.7, 2], [22.7, 31.0, 2], [27.3, 33.9, 4], [305.0, 436.0, 8]], "BEB_cross_section_Å²": {"8 eV": 0.102, "10 eV": 0.893, "12 eV": 1.86, "15 eV": 3.55, "20 eV": 7.23, "30 eV": 12.1, "50 eV": 15.6, "70 eV": 16.0, "100 eV": 15.1, "200 eV": 11.5, "500 eV": 6.55, "1000 eV": 3.92}, "its_peak": {"eV": 65, "Å²": 16.0}, "BEB_rate_coefficient_for_Maxwellian_electrons_m³_per_s": {"kT = 2 eV": {"value": 1e-15, "with_the_methods'_highest_and_lowest_ionisation_energies": [9.6e-16, 1.1e-15]}, "kT = 3 eV": {"value": 5.8e-15, "with_the_methods'_highest_and_lowest_ionisation_energies": [5.6e-15, 6.1e-15]}, "kT = 5 eV": {"value": 2.9e-14, "with_the_methods'_highest_and_lowest_ionisation_energies": [2.9e-14, 3e-14]}, "kT = 10 eV": {"value": 1.3e-13, "with_the_methods'_highest_and_lowest_ionisation_energies": [1.3e-13, 1.3e-13]}}, "on_G₀W₀'s_levels": {"G₀W₀_levels_[binding_eV,kinetic_eV,electrons,make-up]": [[7.9, 17.9, 2, "43% Sn 5p, 26% C 2p"], [9.2, 28.3, 2, "65% C 2p"], [12.2, 28.6, 2, "51% C 2p, 47% H 1s"], [12.5, 27.2, 2, "51% C 2p, 46% H 1s"], [12.6, 33.0, 2, "74% C 2p, 23% H 1s"], [12.8, 25.8, 2, "52% C 2p, 30% H 1s"], [13.4, 29.3, 2, "70% C 2p"], [14.4, 24.9, 2, "66% C 2p, 28% H 1s"], [15.0, 17.5, 2, "55% C 2p, 30% Sn 5s"], [15.0, 24.0, 4, "64% C 2p, 31% H 1s"], [19.6, 34.8, 2, "39% C 2s, 38% H 1s"], [20.2, 31.4, 2, "37% C 2s, 34% H 1s"], [23.7, 34.6, 4, "60% C 2s, 29% H 1s"], [279.1, 435.5, 8, "99% C 1s", "DFT's"]], "BEB_cross_section_Å²": {"8 eV": 0.0408, "10 eV": 0.853, "12 eV": 1.81, "15 eV": 3.92, "20 eV": 8.11, "30 eV": 13.5, "50 eV": 17.2, "70 eV": 17.5, "100 eV": 16.5, "200 eV": 12.5, "500 eV": 7.06, "1000 eV": 4.21}, "its_peak": {"eV": 64, "Å²": 17.6}, "BEB_rate_coefficient_for_Maxwellian_electrons_m³_per_s": {"kT = 2 eV": 1e-15, "kT = 3 eV": 6.1e-15, "kT = 5 eV": 3.2e-14, "kT = 10 eV": 1.4e-13}, "agreement": "Its first level, at 7.87 eV, is 2% above ωB97M-V's vertical ionisation energy. Its peak is 9% above that on Hartree–Fock's levels, and its rate at kT = 3 eV is 5% above theirs."}, "in_ωB97M-V": {"dipole_moment_D": 0.5, "mean_polarisability_Å³": 15.1}, "atoms_in_ωB97X-D3(BJ)_Å": "Sn 0.000 0.000 0.000; C 0.108 1.322 2.864; C -0.647 1.405 1.536; H 0.021 0.320 3.316; H -0.260 2.049 3.609; H 1.186 1.514 2.728; H -1.730 1.236 1.685; H -0.576 2.419 1.100; C -1.412 0.036 -2.822; C -1.425 0.751 -1.470; H -0.421 0.100 -3.304; H -2.146 0.456 -3.532; H -1.641 -1.038 -2.714; H -2.427 0.703 -1.004; H -1.218 1.831 -1.590", "run_times": ["ωB97X-D3(BJ) relaxations of a neutral species, with its vibrations, and its single points in four functionals and with spin–orbit coupling, and its ions at that structure, its Hartree–Fock orbitals and its dipole in small fields, in PySCF (15 atoms): 382 s on 8 vCPUs (Intel Xeon).", "ωB97X-D3(BJ) single points of a neutral and its cation, with the neutral's Hartree–Fock orbitals and G0W0 levels, in PySCF (15 atoms): 80 s on 4 vCPUs (Intel Xeon)."]}